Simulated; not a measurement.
{"material": "amorphous Si₅₀B₃₉Ge₁₁ oxide", "nominal_atomic_percent": {"B": 13.9, "Ge": 3.92, "O": 64.35, "Si": 17.83}, "how_its_cells_were_made": "The learned potential PET-MAD-S 1.6 cooled 6 melts of about 101 atoms (starting temperature 4000 to 4400 K) at 110 to 120 K/ps, with its pressure corrected to DFT's, to 45% of their starting temperature, and then to 300 K in a few ps. VASP, in r²SCAN+rVV10 without spin, then relaxed each glass's atoms and volume at 0 K. Springs kept the hot anions from pairing. So fast a quench leaves more disorder than a real glass has, and the composition may really crystallise or unmix.", "caution": "Some of these results are doubtful; see the notes after them.", "cell": "Number 5 of 6. One cell's values scatter about the glass's.", "atoms_in_the_cell": {"B": 14, "Ge": 4, "O": 65, "Si": 18}, "structure": {"method": "A learned potential's quench, last relaxed in r²SCAN+rVV10 by our DFT code.", "cubic_cell_side_angstrom": 11.542, "positions_angstrom": {"B": [[3.95, 5.45, 10.6], [4.42, 7.9, 10.84], [6.81, 4.21, 1.34], [0.09, 6.63, 6.04], [10.89, 0.26, 5.84], [10.82, 6.88, 10.61], [5.99, 2.47, 6.77], [4.19, 8.16, 7.11], [0.88, 4.41, 5.29], [3.55, 0.69, 9.97], [6.78, 10.87, 8.02], [5.59, 0.82, 11.46], [9.59, 9.74, 5.87], [3.78, 11.44, 1.26]], "Ge": [[6.17, 10.41, 5.27], [10.12, 5.24, 4.31], [5.76, 3.99, 8.92], [6.91, 8.99, 10.25]], "O": [[1.26, 1.8, 7.61], [1.7, 3.37, 5.58], [5.11, 7.68, 7.9], [9.28, 9.88, 7.21], [6.91, 5.45, 1.9], [9.22, 2.15, 10.58], [0.38, 0.97, 5.3], [1.2, 3.84, 9.32], [8.8, 1.94, 4.63], [6.36, 5.4, 8.12], [10.23, 0.76, 6.94], [6.76, 3.51, 4.15], [4.73, 6.56, 10.79], [10.93, 7.63, 9.47], [3.19, 10.92, 9.73], [6.88, 1.27, 11.49], [2.64, 5.4, 10.96], [7.25, 2.99, 6.64], [0.01, 4.26, 4.23], [4.84, 0.99, 10.34], [6.31, 8.74, 4.85], [8.97, 8.79, 5.12], [5.1, 2.93, 7.69], [0.17, 1.52, 10.01], [2.77, 1.75, 9.69], [9.98, 7.26, 0.06], [0.03, 5.74, 10.78], [8.99, 4.44, 5.38], [7.31, 7.59, 9.3], [2.94, 1.14, 5.62], [10.37, 0.25, 0.35], [10.11, 9.46, 1.55], [1.35, 10.05, 11.41], [7.71, 0.31, 7.77], [3.17, 8.36, 10.58], [7.73, 3.77, 0.45], [7.01, 1.29, 2.84], [5.08, 0.17, 1.03], [4.74, 11.07, 4.54], [10.6, 6.69, 5.14], [0.93, 5.54, 6.08], [5.59, 1.48, 5.92], [8.24, 9.32, 11.29], [6.0, 10.36, 7.03], [9.45, 5.51, 2.73], [9.45, 0.16, 2.8], [5.77, 3.39, 1.73], [4.54, 2.02, 3.63], [1.61, 6.42, 8.81], [0.22, 7.66, 6.94], [7.66, 6.67, 4.15], [10.51, 10.59, 5.29], [2.69, 0.67, 0.79], [5.43, 8.79, 11.13], [3.27, 8.59, 6.44], [6.66, 10.4, 9.29], [7.47, 7.25, 6.69], [8.17, 7.73, 1.82], [9.79, 11.38, 9.38], [7.09, 3.13, 9.56], [7.66, 11.14, 4.73], [3.22, 10.31, 1.84], [1.41, 9.13, 8.87], [0.51, 11.08, 2.16], [4.5, 4.32, 10.06]], "Si": [[4.37, 1.06, 4.93], [5.99, 2.54, 3.09], [2.29, 9.64, 10.13], [7.97, 3.22, 5.2], [7.64, 7.87, 5.21], [1.55, 1.83, 6.03], [1.36, 5.3, 9.97], [10.46, 11.01, 1.75], [8.04, 6.34, 2.61], [1.78, 10.87, 1.21], [10.28, 0.94, 10.46], [6.6, 6.96, 7.99], [9.27, 11.38, 7.86], [8.24, 0.71, 3.71], [0.69, 7.73, 8.48], [7.71, 2.54, 10.92], [9.15, 8.44, 0.76], [1.34, 2.24, 9.16]]}}, "density": {"method": "The volume that VASP's r²SCAN+rVV10 gave after the learned potential's quench.", "known_error": "It was 4% from the measured density (root mean square) in 45 oxide glasses and dense films.", "caution": "Some of these results are doubtful; see the notes after them.", "g_per_cm3": 2.15, "notes_on_the_results": {"caution": ["In this cell, 10% of the volume lies over 2.2 Å from any atom, where another cell of this glass has 3%. Such holes can put the density, the conductivity and the dielectric constants far under a dense film's."]}}, "thermal_conductivity": {"method": "Calculated by the harmonic theory of Allen and Feldman, in r²SCAN+rVV10 without spin, by our plane-wave PAW DFT code. That relaxed the cell's atoms again at its volume, to 0.003 eV/Å, and found its force constants by perturbation theory, at 500 eV and Γ. They were interpolated to 4×4×4 wavevectors, with the long-ranged forces of the Born charges. A mode's diffusivity sums its couplings to the others by the heat flux, and we gave that sum's delta function a Gaussian's standard deviation of 1.6 meV, which is four spacings of the lower half of the modes. The modes have Bose–Einstein statistics, and the structure is frozen at every temperature. Anharmonicity, the long free paths of sound waves, any electrons' heat and a film's interfaces are left out.", "known_error": "It usually reads low, and it failed its check on films. For about 55 bulk oxide glasses at room temperature, it gave a median 0.8 of the measured value, and 0.65 to 1.1 for eight in ten. About a quarter of those were measured as diffusivities, which we multiplied by our own heat capacities. For 19 oxide and nitride films the median was 0.8 too, but that range was 0.5 to 1.6, and it predicted the changes between one laboratory's films no better than assuming none. In–Zn and In–Ga–Zn oxides read 0.45 to 0.75, and no oxide of Hf or Zr could be checked. Other temperatures are nearly unchecked, and the cold values can be much lower still, as Si₃N₄'s was at 100 K.", "at_300_k_w_per_m_k": 0.601, "along_x_y_and_z_at_300_k_w_per_m_k": [0.612, 0.689, 0.501], "by_temperature_w_per_m_k": {"100 K": 0.333, "150 K": 0.438, "200 K": 0.509, "250 K": 0.561, "300 K": 0.601, "400 K": 0.66, "500 K": 0.7, "600 K": 0.729}}, "dielectric_response": {"method": "Perturbation theory in r²SCAN+rVV10 by our DFT code, on a shifted 2×2×2 mesh, with the ions' part from the harmonic modes at Γ. One soft mode can dominate that part in a cell.", "known_error": "These weren't themselves checked against measurements. In 356 oxide cells both constants were a median 2% above those of a method in VASP, whose static constant erred by about 25% against measured oxides. That one was 1.6 to 1.8 times too high for five of nine films with much La or Zr, and only 0.4 to 0.6 of the four highest measured constants, those of Nb₂O₅, SrTa₂O₆, LaLuO₃ and a bismuth borate.", "electronic_dielectric_constant": 2.09, "static_dielectric_constant": 3.6, "mean_born_charges_e": {"B": 2.07, "Ge": 3.13, "O": -1.53, "Si": 3.21}}, "notes_on_the_results": {"caution": ["In this cell, as last relaxed in r²SCAN+rVV10 by our DFT code, boron has only two neighbours within 2 Å at 1 of 14 sites. The learned potential's fast quench often leaves such atoms, which a real glass needn't have. In r²SCAN+rVV10, cells with them typically have a harmonic mode at 1,800 to 2,100 cm⁻¹, which cells without them lack."]}, "run_times": ["r²SCAN+rVV10 relaxation, perturbation theory with a field and Allen–Feldman sums in our DFT code (101 atoms): 795 s on 16 vCPUs (AMD EPYC)."]}